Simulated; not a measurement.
{"formula": "CsPbI2Br", "space_group": "Pnma", "property": "cell", "units": {"volume": "Å³ per atom", "a": "Å", "b": "Å", "c": "Å"}, "notes": ["A calculated cell leaves out zero-point and thermal expansion, unless its method names them.", "The real perovskite has I and Br mixed. This is an ordered model of it.", "A method without structure_from relaxed the crystal itself. Its time sums all of its runs on this crystal, with any search of magnetic orders. A method with structure_from starts from that ground state, whose runs its time leaves out, and so does one with relaxed_again_from, which then relaxes the crystal by its own method. Runs on elements and free atoms, which many crystals share, are mostly left out too. Machines differ, so like runs' times can differ severalfold. K-points are counted before symmetry."], "calculated": {"the local density approximation": [{"method": "LDA", "program": "our DFT code", "values": {"volume": 41.41, "a": 8.841, "b": 11.345, "c": 8.257}, "vCPU_hours": 0.39, "longest_run": "Our DFT code, LDA single point (20 atoms, 18 k-points, spin-polarised): 35 s on 4 vCPUs (AMD EPYC)"}], "GGAs": [{"method": "AM05", "program": "VASP 6.6.1", "values": {"volume": 45.81, "a": 9.002, "b": 11.707, "c": 8.694}}, {"method": "BLYP", "program": "our DFT code", "values": {"volume": 50.99, "a": 9.335, "b": 12.123, "c": 9.011}, "vCPU_hours": 0.42, "longest_run": "Our DFT code, BLYP single point (20 atoms, 18 k-points, spin-polarised): 32 s on 4 vCPUs (AMD EPYC)"}, {"method": "PBE", "program": "VASP 6.6.1", "values": {"volume": 47.32, "a": 9.113, "b": 11.841, "c": 8.771}}, {"method": "PBE", "program": "our DFT code", "values": {"volume": 47.32, "a": 9.113, "b": 11.828, "c": 8.78}, "vCPU_hours": 0.4, "longest_run": "Our DFT code, PBE single point (20 atoms, 18 k-points, spin-polarised): 33 s on 4 vCPUs (AMD EPYC)"}, {"method": "PBEsol", "program": "our DFT code", "values": {"volume": 43.88, "a": 8.928, "b": 11.546, "c": 8.513}, "vCPU_hours": 0.43, "longest_run": "Our DFT code, PBEsol single point (20 atoms, 18 k-points, spin-polarised): 32 s on 4 vCPUs (AMD EPYC)"}, {"method": "PBEsol", "program": "VASP 6.6.1", "values": {"volume": 43.89, "a": 8.93, "b": 11.546, "c": 8.514}}, {"method": "revPBE", "program": "our DFT code", "values": {"volume": 50.39, "a": 9.245, "b": 12.09, "c": 9.017}, "vCPU_hours": 0.34, "longest_run": "Our DFT code, revPBE single point (20 atoms, 18 k-points, spin-polarised): 33 s on 4 vCPUs (AMD EPYC)"}, {"method": "RPBE", "program": "our DFT code", "values": {"volume": 51.21, "a": 9.288, "b": 12.156, "c": 9.072}, "vCPU_hours": 0.41, "longest_run": "Our DFT code, RPBE single point (20 atoms, 18 k-points, spin-polarised): 32 s on 4 vCPUs (AMD EPYC)"}], "GGAs with dispersion forces": [{"method": "BEEF-vdW", "program": "VASP 6.6.1", "values": {"volume": 48.84, "a": 9.201, "b": 11.982, "c": 8.86}}, {"method": "optB86b-vdW", "program": "VASP 6.6.1", "values": {"volume": 44.46, "a": 9.025, "b": 11.641, "c": 8.464}}, {"method": "optB88-vdW", "program": "VASP 6.6.1", "values": {"volume": 45.0, "a": 9.08, "b": 11.685, "c": 8.483}}, {"method": "PBE+D3", "program": "our DFT code", "values": {"volume": 44.86, "a": 8.971, "b": 11.632, "c": 8.597}, "vCPU_hours": 0.37, "longest_run": "Our DFT code, PBE+D3 single point (20 atoms, 18 k-points, spin-polarised): 32 s on 4 vCPUs (AMD EPYC)"}, {"method": "rev-vdW-DF2", "program": "VASP 6.6.1", "values": {"volume": 44.77, "a": 9.043, "b": 11.655, "c": 8.495}}, {"method": "revPBE+D3", "program": "our DFT code", "values": {"volume": 45.5, "a": 8.923, "b": 11.679, "c": 8.732}, "vCPU_hours": 0.41, "longest_run": "Our DFT code, revPBE+D3 single point with band energies (20 atoms, 18 k-points, bands at 47 k-points): 38 s on 16 vCPUs (Intel Xeon)"}, {"method": "rVV10", "program": "VASP 6.6.1", "values": {"volume": 45.19, "a": 9.15, "b": 11.714, "c": 8.432}}, {"method": "vdW-DF-cx", "program": "VASP 6.6.1", "values": {"volume": 44.22, "a": 8.969, "b": 11.609, "c": 8.494}}, {"method": "vdW-DF2", "program": "VASP 6.6.1", "values": {"volume": 49.1, "a": 9.355, "b": 11.996, "c": 8.751}}, {"method": "vdW-DF3-opt2", "program": "VASP 6.6.1", "values": {"volume": 44.17, "a": 9.036, "b": 11.617, "c": 8.416}}], "meta-GGAs": [{"method": "LAK", "program": "VASP 6.6.1", "values": {"volume": 47.17, "a": 9.221, "b": 11.809, "c": 8.663}}, {"method": "MS2", "program": "VASP 6.6.1", "values": {"volume": 45.34, "a": 8.965, "b": 11.667, "c": 8.67}}, {"method": "revTPSS", "program": "VASP 6.6.1", "values": {"volume": 46.36, "a": 9.054, "b": 11.747, "c": 8.717}}, {"method": "r²SCAN", "program": "our DFT code", "values": {"volume": 46.01, "a": 9.027, "b": 11.706, "c": 8.708}, "vCPU_hours": 0.54, "longest_run": "Our DFT code, r²SCAN relaxation (20 atoms, 18 k-points, 5 steps): 38 s on 16 vCPUs (AMD EPYC)"}, {"method": "r²SCAN", "program": "VASP 6.6.1", "values": {"volume": 46.02, "a": 9.03, "b": 11.715, "c": 8.7}}, {"method": "r²SCAN", "program": "ABINIT 10.8.3", "values": {"volume": 46.13, "a": 9.034, "b": 11.725, "c": 8.711}}, {"method": "r²SCAN+D3", "program": "our DFT code", "values": {"volume": 44.91, "a": 8.978, "b": 11.625, "c": 8.605}, "vCPU_hours": 0.39, "longest_run": "Our DFT code, r²SCAN+D3 single point (20 atoms, 18 k-points, spin-polarised): 42 s on 4 vCPUs (AMD EPYC)"}, {"method": "r²SCAN+D4", "program": "our DFT code", "values": {"volume": 45.23, "a": 8.994, "b": 11.646, "c": 8.636}, "vCPU_hours": 0.39, "longest_run": "Our DFT code, r²SCAN+D4 single point (20 atoms, 18 k-points, spin-polarised): 45 s on 4 vCPUs (AMD EPYC)"}, {"method": "r²SCAN+rVV10", "program": "our DFT code", "values": {"volume": 44.42, "a": 8.96, "b": 11.59, "c": 8.555}, "vCPU_hours": 0.8, "longest_run": "Our DFT code, r²SCAN+rVV10 relaxation (20 atoms, 54 k-points, 3 steps): 51 s on 16 vCPUs (Intel Xeon)"}, {"method": "r²SCAN-L", "program": "VASP 6.6.1", "values": {"volume": 45.73, "a": 9.06, "b": 11.691, "c": 8.635}}, {"method": "SCAN", "program": "VASP 6.6.1", "values": {"volume": 45.43, "a": 8.98, "b": 11.668, "c": 8.671}}], "hybrid functionals": [{"method": "B3LYP", "program": "our DFT code", "values": {"volume": 49.32, "a": 9.241, "b": 11.974, "c": 8.915}, "vCPU_hours": 1.7, "longest_run": "Our DFT code, B3LYP relaxation (20 atoms, 8 k-points, 4 steps): 1.8 min on 32 vCPUs (AMD EPYC)"}, {"method": "HSE06", "program": "our DFT code", "notes": ["If this is a halide perovskite, that gap is far too narrow: in our tests by 0.5 eV with germanium, and in static cubic cells by 1.1 to 2.1 with tin and 1.5 with lead."], "values": {"volume": 46.47, "a": 9.062, "b": 11.754, "c": 8.725}, "vCPU_hours": 1.4, "longest_run": "Our DFT code, HSE06 relaxation (20 atoms, 8 k-points, 4 steps): 59 s on 32 vCPUs (Intel Xeon)"}, {"method": "HSE06", "program": "VASP 6.6.1", "values": {"volume": 46.23, "a": 8.998, "b": 11.699, "c": 8.784}}, {"method": "HSE06+D3", "program": "our DFT code", "values": {"volume": 43.19, "a": 8.898, "b": 11.51, "c": 8.435}, "vCPU_hours": 2.0, "longest_run": "Our DFT code, HSE06+D3 relaxation (20 atoms, 8 k-points, 5 steps): 73 s on 32 vCPUs (AMD EPYC)"}, {"method": "HSEsol", "program": "our DFT code", "values": {"volume": 44.01, "a": 8.944, "b": 11.553, "c": 8.518}, "vCPU_hours": 15, "longest_run": "Our DFT code, HSEsol relaxation (20 atoms, 8 k-points, 5 steps): 24 min on 32 vCPUs (AMD EPYC)"}, {"method": "PBE0", "program": "our DFT code", "values": {"volume": 46.45, "a": 9.063, "b": 11.75, "c": 8.723}, "vCPU_hours": 1.5, "longest_run": "Our DFT code, PBE0 relaxation (20 atoms, 8 k-points, 3 steps): 84 s on 32 vCPUs (AMD EPYC)"}, {"method": "r²SCAN0", "program": "our DFT code", "values": {"volume": 45.64, "a": 9.006, "b": 11.674, "c": 8.683}, "vCPU_hours": 1.5, "longest_run": "Our DFT code, r²SCAN0 relaxation (20 atoms, 8 k-points, 3 steps): 67 s on 32 vCPUs (AMD EPYC)"}, {"method": "r²SCANh", "program": "our DFT code", "values": {"volume": 45.91, "a": 9.036, "b": 11.702, "c": 8.683}, "vCPU_hours": 1.5, "longest_run": "Our DFT code, r²SCANh relaxation (20 atoms, 8 k-points, 4 steps): 81 s on 32 vCPUs (AMD EPYC)"}]}, "without_a_value": [{"methods": ["OFR2 in VASP"], "why": "Our set-up doesn't run it."}], "notes_on_the_results": {"notes": ["The starting structure is a guess, made by putting Br on a third of the I sites of the black orthorhombic CsPbI3 from the Crystallography Open Database, with 20 atoms in the primitive cell."]}}